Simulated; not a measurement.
{"formula": "ThNi2Ge2", "space_group": "I4/mmm", "property": "plasma frequency and Fermi velocity", "method": {"name": "r²SCAN", "program": "The DFT code and BoltzTraP2 26.3.1", "known_error": "In our tests on 28 metals, its plasma frequencies missed the measured ones by 13% in the median and were mostly too high, most of all in the magnets Fe and FeSn, at 1.7 and 2.6 times the measured."}, "notes": ["BoltzTraP2 interpolated the bands from 264 irreducible k-points. The sums over the Fermi surface are at 300 K, without spin–orbit coupling. The plasma frequency is Drude's, unscreened. All electrons are taken to have one mean free path λ, which isn't calculated. Correlations that make electrons heavier are left out.", "The remaining notes are on the crystal's structure and ground state.", "A real form can lie above another if it is made at high pressure or temperature. DFT can also misrank two forms, as r²SCAN puts rutile above anatase, and hcp Co above bcc."], "caution": "The crystal's structure or ground state is in some doubt; see the notes after the results.", "values": {"plasma_frequency_eV": 4.85, "rms_fermi_velocity_1e5_m_per_s": 5.55, "resistivity_times_mean_free_path_1e-16_ohm_m2": 12.1, "lowest_plasma_frequency_eV": 4.26, "highest_plasma_frequency_eV": 5.86, "resistivity_times_mean_free_path_along_best_axis_1e-16_ohm_m2": 9.05, "resistivity_times_mean_free_path_along_worst_axis_1e-16_ohm_m2": 14.4}, "structure": {"cell": {"a": 4.167, "c": 9.649}, "sites": [["Th", "2a", 0, 0, 0], ["Ni", "4d", 0, 0.5, 0.25], ["Ge", "4e", 0, 0, 0.3667]], "relaxed_in": "r²SCAN", "starting_structure": "a calculated one from the Materials Project"}, "ground_state": {"method": "r²SCAN", "program": "dft", "energy_above_hull_meV_per_atom": 21, "magnetic_order": "none"}, "notes_on_the_results": {"notes": ["The plasma frequency is 4.26 eV in the ab plane and 5.86 along c, with a root mean square of 4.85.", "The resistivity times λ is 14.4 × 10⁻¹⁶ Ω m² in the ab plane and 9.05 along c, with a harmonic mean of 12.1.", "The remaining notes are on the crystal's structure and ground state.", "The crystal lies 21 meV per atom above another structure of this formula, one built by analogy with a form of ThPt₂Ge₂, in space group P4/nmm."]}, "run_times": {"this_property": ["r²SCAN single point with band energies, 3 runs (5 atoms, 512 k-points): from 5 s (bands at 89 k-points) to 13 s (bands at 320 k-points) on 4 vCPUs (AMD EPYC), summing to 26 s.", "BoltzTraP2, band interpolation and Boltzmann transport, 2 runs (5 atoms, 4 bands): 4 s (89 irreducible k-points) and 4 s (264 irreducible k-points) on 4 vCPUs (AMD EPYC).", "Together these used 2.3 vCPU-minutes."]}}